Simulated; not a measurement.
{"formula": "LaAl3(BO3)4", "space_group": "R32", "property": "vacancy", "of": {"defect": "B vacancy", "site": ["B", "9e", 0.4402, 0, 0.5], "charge": 0}, "method": {"name": "r²SCAN supercell, relaxed in a fixed cell", "program": "dft", "known_error": "In 25 pure metals the vacancy's energy was 0.3 eV from the measured one on average and up to 1.1 eV off, and five vacancies other than O's in compounds with a gap were 0.2 to 1.1 eV too low; no alloy or metallic compound was checked, and of magnetic compounds only two oxides, whose O vacancies were 0.3 and 0.9 eV too high."}, "notes": ["It is in a supercell of 120 atoms that repeats every 11.1 Å.", "In the compound the chemical potential of B is at most its element's, and wherever it is lower, the vacancy costs less by as much.", "Only the neutral defect was calculated, though in a crystal with a gap a charged one may cost less.", "An element's sites are numbered in the order in which the structure lists them.", "The remaining notes are on the crystal's structure and ground state.", "The gap in r²SCAN is typically 20 to 30% too narrow, by our tests."], "caution": "Some of these results are doubtful; see the notes after them.", "values": {"formation_energy_with_its_atom_put_in_its_element_eV": 9.31, "the_same_with_no_atom_moved_eV": 11.42, "element_as": "α-rhombohedral B (space group R-3m)", "change_of_net_moment_muB": 1.0}, "structure": {"cell": {"a": 9.366, "c": 7.357}, "sites": [["La", "3a", 0, 0, 0], ["Al", "9d", 0.5567, 0, 0], ["B", "3b", 0, 0, 0.5], ["B", "9e", 0.4402, 0, 0.5], ["O", "9e", 0.589, 0, 0.5], ["O", "9e", 0.8514, 0, 0.5], ["O", "18f", 0.0345, 0.2225, 0.195]], "relaxed_in": "r²SCAN", "starting_structure": "a calculated one from the Alexandria database"}, "ground_state": {"method": "r²SCAN", "program": "dft", "energy_above_hull_meV_per_atom": 0, "magnetic_order": "none"}, "notes_on_the_results": {"notes": ["Of the sites that DFT relaxed, the cheapest is B2.", "Relaxing moves the nearest atoms: 3 O by between 0.09 Å inwards and 0.08 Å outwards. That counts only the distance from the site, and the whole move is up to 0.73 Å. The distances that shorten by 0.4 Å or more, to under 3.6 Å, are 1 O–O from 2.39 to 1.32 Å, 2 Al–O from 3.60 to 3.00 Å, 2 O–O from 3.25 to 2.75 Å, 2 B–O from 3.68 to 3.16 Å and 2 O–O from 3.67 to 3.04 Å.", "The crystal's gap in r²SCAN is 5.41 eV, and the vacancy leaves 1.0 empty states in it, about 1.3 eV above the valence band. Further empty levels lie down to about 0.3 eV under the conduction band.", "Many real oxides, nitrides and halides trap a hole on one or two anions beside a cation's vacancy, and a functional without exact exchange tends to spread it. So such a vacancy's empty levels may lie much deeper in the gap, and nothing here shows that it is a shallow acceptor.", "A learned potential (PET-OMat) gave DFT its first guess, and found no other low minimum by pushing the atoms around this vacancy. From the undistorted crystal, DFT reached the same energy. Four further starting structures for DFT, on one of the sites, had a new bond between two of the vacancy's anions, or one anion moved into the empty site. Those gave no clearly lower form. Also relaxed: B2 from a starting structure with bonded anions, 0.97 eV higher (its largest move is O's 1.06 Å, its shortest new contact is O–O at 1.42 Å and its highest filled level lies about 0.7 eV above the valence band); B2 from a starting structure with an anion in the empty site, 1.48 eV higher (its largest move is O's 0.91 Å, its shortest new contact is O–O at 1.39 Å and its highest filled level lies about 0.7 eV above the valence band). A further site was relaxed only with that potential, which puts B1 higher, though it can misrank them."]}, "run_times": {"this_property": ["The learned potential PET-OMat, relaxations of a supercell with a vacancy (119 atoms, 2 defect positions): 2.9 min on 16 vCPUs (AMD EPYC).", "r²SCAN relaxation in a fixed cell, 13 runs (8 k-points): from 47 s (119 atoms, spin-polarised, 6 steps) to 2.9 min (119 atoms, spin-polarised, 7 steps) on 16 vCPUs, summing to 22 min.", "r²SCAN single point, 14 runs (119 atoms, spin-polarised): from 28 s (8 k-points) to 3.0 min (3×3×3 k-mesh) on 16 vCPUs, summing to 19 min.", "r²SCAN single point, 2 runs (20 atoms): 17 s (48 k-points) and 38 s (162 k-points) on 4 vCPUs (Intel Xeon).", "Together these used 12 vCPU-hours.", "Its runs, timed or not, include those on the perfect crystal, but not any shared ones behind its element's energy."]}}